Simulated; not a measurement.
{"formula": "Ti3Te4", "space_group": "P6_3/m", "property": "electric field gradients and quadrupole couplings", "method": {"name": "r²SCAN+rVV10", "program": "dft", "known_error": "In our tests on 74 crystals, none a known magnet or with a U, 83 quadrupole couplings lay typically 10% from the measured ones, but small ones can be far off, and in four salts with nearly degenerate d orbitals Fe's Mössbauer splittings were mostly 1.6 to 3 times too large."}, "notes": ["The gradients are for atoms at rest. Vzz is the tensor's principal value of largest size. A coupling is the size of eQVzz/h, for the isotope's tabulated quadrupole moment Q (Stone, IAEA, INDC(NDS)-0833, 2021). A site's number counts its element's sites in the structure's order.", "Spin–orbit coupling is left out, which can move the gradients at and beside Te. In our tests it moved some heavy elements' by next to nothing, and Bi's in Bi₂Se₃ by over half."], "caution": "Some of these results are doubtful; see the notes after them.", "structure": {"cell": {"a": 10.523, "c": 3.869}, "sites": [["Ti", "6h", 0.4909, 0.1227, 0.25], ["Te", "2c", "1/3", "2/3", 0.25], ["Te", "6h", 0.3419, 0.2915, 0.25]], "relaxed_in": "r²SCAN+rVV10", "starting_structure": "a guess, made by putting other elements into another crystal's structure, and relaxing or resizing it with learned potentials"}, "values": {"sites": {"Ti": {"Vzz_1e21_V_per_m2": -2.13, "asymmetry": 0.12, "Vzz_axis": "at right angles to c", "isotope": "49Ti", "quadrupole_coupling_size_MHz": 12.7, "highest_NQR_line_MHz": 2.72}, "Te1": {"Vzz_1e21_V_per_m2": 7.85, "asymmetry": 0.06}, "Te2": {"Vzz_1e21_V_per_m2": 6.52, "asymmetry": 0.08}}}, "ground_state": {"method": "r²SCAN+rVV10", "program": "dft", "energy_above_hull_meV_per_atom": 12, "magnetic_order": "ferrimagnetic", "kind_of_order_is_decided_in_this_method": false}, "notes_on_the_results": {"notes": ["Among the atoms of Ti, Vzz lies along 3 different directions.", "At Te1 and Te2, a coarser mesh of k-points may change the gradient by up to a quarter, or by 0.04 × 10²¹ V/m² where it is small.", "The gradients are those of the magnetic state, whose order, uneven filling of the orbitals or slight distortion can give a site a gradient or an asymmetry that the structure's symmetry forbids. Where it makes a site's atoms differ, the largest is given. Vzz runs from −2.13 to −1.92 at Ti and from +5.36 to +6.52 at Te2. An NQR line leaves out the hyperfine field of that order, which would split it.", "The remaining notes are on the crystal's structure and ground state.", "The crystal lies 12 meV per atom above another structure of this formula, one from the Materials Project in space group C2/m.", "The magnetic order is undecided, since the lowest states are too close to rank with confidence. Only some starts reach its moments, and DFT often gives such a metal moments that the real one lacks, so this one's may not be real.", "In its magnetic order, a distortion strains the crystal by up to 0.5% and shifts atoms by up to 0.02 Å, which is averaged out in the structure that is given."]}, "run_times": {"this_property": ["r²SCAN+rVV10 single point with electric field gradients, 2 runs (14 atoms, spin-polarised): 57 s (240 k-points) and 2.7 min (504 k-points) on 16 vCPUs (AMD EPYC)."]}}